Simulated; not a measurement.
{"formula": "LiRhP4O12", "space_group": "C2/c", "property": "spin–orbit splittings at the band edges", "method": {"name": "r²SCAN with spin–orbit coupling", "program": "dft", "known_error": "In our tests on 11 semiconductors with no atom heavier than tellurium, r²SCAN's split-off energies were typically 5% under the measured ones (in Carrier and Wei, arXiv:cond-mat/0403409), while its gaps are usually too narrow, and its spin splittings have had only one test against measurement (Sakano et al., arXiv:1205.3005)."}, "notes": ["The bands, and so the gap, were made self-consistent with spin–orbit coupling, with no atom moved.", "The crystal has an inversion, which with time reversal keeps every level twofold, so no band's spins are split.", "The remaining notes are on the crystal's structure and ground state.", "In our tests on compounds of Rh, Ir, Pd, Pt or Au with oxygen or a halogen, the gap in r²SCAN was typically 30 to 50% narrower than HSE06's, which may itself be too wide."], "values": {"r²SCAN_gap_without_the_coupling_eV": 2.13, "r²SCAN_gap_with_the_coupling_eV": 2.08, "valence_top_at": "Γ", "conduction_bottom_at": "Γ", "valence_spin_splitting_meV": 0, "valence_spin_splitting_coefficient_α_eV_Å": 0, "conduction_spin_splitting_meV": 0, "conduction_spin_splitting_coefficient_α_eV_Å": 0}, "structure": {"cell": {"a": 11.644, "b": 8.25, "c": 9.775, "beta": 117.57}, "sites": [["Li", "4e", 0, 0.5403, 0.25], ["Rh", "4c", 0.25, 0.25, 0], ["P", "8f", 0.0095, 0.2376, 0.4764], ["P", "8f", 0.1915, 0.0062, 0.6981], ["O", "8f", 0.0304, 0.3817, 0.4053], ["O", "8f", 0.0549, 0.2456, 0.9192], ["O", "8f", 0.0667, 0.1014, 0.1533], ["O", "8f", 0.1462, 0.1493, 0.5758], ["O", "8f", 0.2076, 0.4091, 0.8231], ["O", "8f", 0.2372, 0.0653, 0.8582]], "relaxed_in": "r²SCAN", "starting_structure": "a guess, made by putting other elements into another crystal's structure, and relaxing or resizing it with learned potentials"}, "ground_state": {"method": "r²SCAN", "program": "dft", "energy_above_hull_meV_per_atom": 6, "magnetic_order": "none"}, "notes_on_the_results": {"notes": ["Without the coupling, neither edge is a threefold level that lies clear of the other bands, so no split-off energy is given."]}, "run_times": {"this_property": ["r²SCAN+SOC single point with band energies (36 atoms, 30 k-points, with a search for the band edges over many further k-points): 27 s on 16 vCPUs (Intel Xeon)."]}}